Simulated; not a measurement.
{"formula": "TaW8Mo3", "space_group": "C2/m", "property": "surface energy and work function", "of": {"face": "(1 0 0)", "terminations": ["TaMo, with WMo at 0.75 Å beneath it as cut", "WMo, with 2 W at 0.76 Å beneath it as cut"]}, "method": {"name": "r²SCAN on a slab", "program": "dft", "known_error": "In our r²SCAN tests, work functions were 0.2 eV too low on average and up to 0.7 (37 faces of 16 crystals), and five elements' mean surface energies within 21% of measurement; compounds' are untested."}, "notes": ["The surface stress is rough: in our test on one face of a metal, it went from 0.8 to 1.9 N/m with the mesh and the thickness.", "The cut breaks 32.8 W–Mo (2.73 to 3.18 Å), 14.0 W–W (2.74 to 3.22 Å), 11.7 Ta–W (2.76 to 3.16 Å), 4.7 Ta–Mo (3.18 Å) and 2.3 Mo–Mo (2.74 Å) bonds per nm², for the two new faces together.", "The slab's two sides differ, so its energy and stress are their means, and any pair of numbers is in the order of the terminations.", "The slab is bare and stoichiometric. A learned potential (PET-OMat) chose its cut and starting positions, from which r²SCAN relaxed it, with its middle held. A reconstruction may have been missed, and no other thickness was tried.", "The values leave out spin–orbit coupling."], "structure": {"cell": {"a": 9.526, "b": 4.487, "c": 9.526, "beta": 109.47}, "sites": [["Ta", "2a", 0, 0, 0], ["W", "4i", 0.0829, 0, 0.7476], ["W", "4i", 0.1667, 0, 0.5009], ["W", "4i", 0.2513, 0, 0.2525], ["W", "4i", 0.3313, 0, 0.0002], ["Mo", "2d", 0, 0.5, 0.5], ["Mo", "4i", 0.4163, 0, 0.7489]], "relaxed_in": "r²SCAN", "starting_structure": "a calculated one from the Alexandria database", "slab": {"atoms": 36, "thickness_A": 13.5, "surface_cell": {"a": 4.49, "b": 9.53, "gamma": 90.0}}}, "values": {"mean_surface_energy_J_per_m2": 3.76, "work_function_eV": [3.6, 3.91], "mean_tensile_surface_stress_averaged_over_directions_N_per_m": 4.0, "outer_atoms_move_out_from_slab_middle_A": [{"Ta": -0.1, "Mo": -0.2}, {"Mo": -0.17, "W": -0.18}]}, "ground_state": {"method": "r²SCAN", "program": "dft", "energy_above_hull_meV_per_atom": 21, "magnetic_order": "none"}, "notes_on_the_results": {"notes": ["Another cut of this face gives 3.78 J/m², as the mean of its two sides."]}, "run_times": {"this_property": ["The learned potential PET-OMat, first guess at the structure, which DFT may not use (12 atoms): 13 s on 4 vCPUs (Intel Xeon).", "The learned potential PET-OMat, screening and relaxations of candidate slabs, 3 runs (at most 112 atoms): from 59 s (1 face) to 3.1 min (17 faces) on 16 vCPUs (AMD EPYC), summing to 5.5 min.", "r²SCAN relaxation in a fixed cell, 2 runs (24 atoms, 81 k-points, cell with vacuum, 6 steps): 43 to 80 s each on 16 vCPUs.", "r²SCAN relaxation in a fixed cell (36 atoms, 36 k-points, cell with vacuum, 7 steps): 7 s on one H100 GPU.", "r²SCAN single point, 5 runs: from 38 s (12 atoms, 1,352 k-points) to 93 s (36 atoms, 78 k-points, cell with vacuum) on 16 vCPUs, summing to 6.0 min.", "r²SCAN relaxation in a fixed cell, 4 runs (cell with vacuum): from 81 s (36 atoms, 36 k-points, 8 steps) to 12 min (72 atoms, 20 k-points, 12 steps) on 16 vCPUs, summing to 28 min.", "r²SCAN single point, 8 runs: from 46 s (24 atoms, 546 k-points) to 8.7 min (72 atoms, 42 k-points, cell with vacuum) on 16 vCPUs, summing to 23 min.", "Together these used 17 vCPU-hours and 7 s of an H100.", "These runs were for 7 cuts of its faces together."]}}